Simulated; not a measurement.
{"material": "amorphous Si₆₅Y₂₇Al₈ oxide", "nominal_atomic_percent": {"Al": 2.83, "O": 64.6, "Si": 23.01, "Y": 9.56}, "how_its_cells_were_made": "The learned potential PET-MAD-S 1.6 cooled 6 melts of about 98 atoms (starting temperature 3800 to 4500 K) at 84 to 98 K/ps, with its pressure corrected to DFT's, to 45% of their starting temperature, and then to 300 K in a few ps. VASP, in r²SCAN+rVV10 without spin, then relaxed each glass's atoms and volume at 0 K. Springs kept the hot anions from pairing. So fast a quench leaves more disorder than a real glass has, and the composition may really crystallise or unmix.", "cell": "Number 6 of 6. One cell's values scatter about the glass's.", "atoms_in_the_cell": {"Al": 2, "O": 64, "Si": 23, "Y": 10}, "structure": {"method": "A learned potential's quench, last relaxed in r²SCAN+rVV10 by our DFT code.", "cubic_cell_side_angstrom": 10.931, "positions_angstrom": {"Al": [[4.76, 10.36, 4.31], [4.22, 10.5, 7.63]], "O": [[1.69, 5.59, 3.68], [4.67, 1.24, 7.52], [7.53, 9.93, 4.43], [0.08, 8.89, 0.65], [1.83, 10.87, 0.18], [4.58, 6.67, 5.68], [9.56, 8.18, 2.52], [4.78, 8.98, 0.29], [8.67, 1.12, 8.89], [6.71, 4.6, 0.12], [2.54, 10.79, 7.85], [1.11, 9.01, 9.26], [9.56, 10.09, 6.8], [8.79, 8.27, 9.2], [4.36, 0.43, 10.74], [8.55, 6.86, 6.96], [1.24, 2.71, 3.99], [4.42, 9.41, 6.23], [8.16, 5.72, 9.2], [6.86, 6.73, 3.65], [10.16, 7.19, 5.03], [1.86, 4.15, 6.14], [10.27, 10.83, 10.29], [1.95, 4.74, 9.28], [0.7, 10.13, 5.31], [10.13, 4.79, 3.08], [2.65, 2.46, 10.62], [3.04, 10.55, 3.95], [1.0, 8.93, 3.09], [6.87, 2.88, 9.13], [10.73, 2.59, 9.68], [8.11, 6.66, 0.73], [2.65, 1.67, 5.8], [8.57, 2.6, 2.99], [0.47, 1.27, 7.15], [5.32, 0.98, 5.01], [0.57, 6.54, 1.58], [6.25, 4.05, 3.15], [9.85, 1.0, 5.0], [3.81, 3.54, 4.3], [7.06, 10.26, 10.51], [2.48, 8.18, 5.0], [8.98, 3.13, 7.22], [5.95, 6.95, 10.12], [7.14, 1.13, 7.03], [8.59, 10.93, 2.24], [8.19, 5.06, 4.96], [2.71, 1.6, 1.96], [10.42, 4.98, 6.13], [5.02, 8.73, 3.75], [10.66, 6.27, 8.55], [2.72, 7.38, 7.3], [5.19, 6.92, 1.73], [1.22, 3.87, 1.68], [10.9, 1.47, 2.1], [4.52, 3.88, 9.52], [8.89, 1.86, 0.47], [2.35, 2.61, 8.19], [6.01, 3.28, 6.28], [3.32, 6.86, 10.73], [5.4, 9.86, 8.75], [5.79, 0.2, 2.76], [5.49, 2.5, 0.68], [6.97, 8.91, 2.09]], "Si": [[5.87, 3.36, 10.34], [9.13, 6.83, 8.5], [3.71, 7.91, 6.11], [2.47, 3.12, 5.06], [10.61, 0.23, 6.17], [7.86, 2.29, 8.0], [5.96, 7.79, 2.87], [9.24, 1.53, 2.02], [7.22, 6.02, 10.47], [0.71, 9.93, 10.45], [0.68, 5.18, 2.53], [2.95, 3.49, 9.43], [2.98, 1.06, 0.37], [4.73, 7.37, 0.23], [2.15, 1.3, 7.28], [1.29, 2.4, 2.38], [9.75, 1.45, 10.09], [0.16, 8.04, 2.03], [9.23, 6.04, 5.72], [5.43, 10.17, 10.38], [1.89, 9.54, 4.32], [5.69, 1.73, 6.39], [7.17, 10.34, 2.93]], "Y": [[7.83, 10.08, 8.24], [1.34, 6.22, 5.61], [1.83, 6.99, 9.25], [8.59, 8.85, 0.53], [9.52, 9.21, 4.5], [0.22, 3.9, 8.05], [7.96, 5.12, 2.51], [5.73, 5.0, 4.99], [5.07, 2.37, 2.8], [9.62, 3.17, 4.86]]}}, "density": {"method": "The volume that VASP's r²SCAN+rVV10 gave after the learned potential's quench.", "known_error": "It was 4% from the measured density (root mean square) in 45 oxide glasses and dense films.", "g_per_cm3": 3.32}, "thermal_conductivity": {"method": "Calculated by the harmonic theory of Allen and Feldman, in r²SCAN+rVV10 without spin, by our plane-wave PAW DFT code. That relaxed the cell's atoms again at its volume, to 0.003 eV/Å, and found its force constants by perturbation theory, at 500 eV and Γ. They were interpolated to 4×4×4 wavevectors, with the long-ranged forces of the Born charges. A mode's diffusivity sums its couplings to the others by the heat flux, and we gave that sum's delta function a Gaussian's standard deviation of 1.4 meV, which is four spacings of the lower half of the modes. The modes have Bose–Einstein statistics, and the structure is frozen at every temperature. Anharmonicity, the long free paths of sound waves, any electrons' heat and a film's interfaces are left out.", "known_error": "It usually reads low, and it failed its check on films. For about 55 bulk oxide glasses at room temperature, it gave a median 0.8 of the measured value, and 0.65 to 1.1 for eight in ten. About a quarter of those were measured as diffusivities, which we multiplied by our own heat capacities. For 19 oxide and nitride films the median was 0.8 too, but that range was 0.5 to 1.6, and it predicted the changes between one laboratory's films no better than assuming none. In–Zn and In–Ga–Zn oxides read 0.45 to 0.75, and no oxide of Hf or Zr could be checked. Other temperatures are nearly unchecked, and the cold values can be much lower still, as Si₃N₄'s was at 100 K.", "at_300_k_w_per_m_k": 0.805, "along_x_y_and_z_at_300_k_w_per_m_k": [0.792, 0.843, 0.78], "by_temperature_w_per_m_k": {"100 K": 0.422, "150 K": 0.573, "200 K": 0.676, "250 K": 0.75, "300 K": 0.805, "400 K": 0.881, "500 K": 0.929, "600 K": 0.96}}, "dielectric_response": {"method": "Perturbation theory in r²SCAN+rVV10 by our DFT code, on a shifted 2×2×2 mesh, with the ions' part from the harmonic modes at Γ. One soft mode can dominate that part in a cell.", "known_error": "These weren't themselves checked against measurements. In 356 oxide cells both constants were a median 2% above those of a method in VASP, whose static constant erred by about 25% against measured oxides. That one was 1.6 to 1.8 times too high for five of nine films with much La or Zr, and only 0.4 to 0.6 of the four highest measured constants, those of Nb₂O₅, SrTa₂O₆, LaLuO₃ and a bismuth borate.", "electronic_dielectric_constant": 2.77, "static_dielectric_constant": 7.87, "mean_born_charges_e": {"Al": 2.84, "O": -1.83, "Si": 3.28, "Y": 3.63}}, "run_times": ["r²SCAN+rVV10 relaxation, perturbation theory with a field and Allen–Feldman sums in our DFT code (99 atoms): 469 s on 16 vCPUs (AMD EPYC)."]}